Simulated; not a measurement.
{"material": "amorphous Si₀.₉Mg₀.₁O₁.₉ on Si", "family": "amorphous insulators on silicon, germanium and other cubic channels", "design": {"channel": "Si", "host": "Si", "guest": "Mg", "share": 0.1, "nitrogen": 0}, "what": "one periodic stack of amorphous Si₀.₉Mg₀.₁O₁.₉ and Si(001), with two interfaces", "formula": "Mg4O100Si128", "method": "A stack is periodic, with two abrupt interfaces on Si(001), and has no native oxide, interlayer, hydrogen or fixed charge. The insulator has just enough extra anions to take the electrons of the faces' cut bonds. The insulator was melted and quenched between the faces by the learned potential PET-MAD, with every mass set to 25 u, under restraints that keep the channel whole, its back bonds free of anions, the anions apart and the film unpolarised. Then r²SCAN relaxed it for up to about eight steps at one k-point, with the channel's inner planes held, and lined up the two sides by the potentials at their atoms. The insulator's edges are medians over 6 cells of the glass alone, which PET-MAD quenched and r²SCAN relaxed. They are from PBE0 with 1/ε∞ of exact exchange, in one snapshot of PET-MAD's zero-point and 300 K vibrations. The channel's edges are HSE06's at r²SCAN's lattice, with the valence edge raised as spin–orbit coupling raises r²SCAN's. The code is our DFT code, but for the channel's lattice and spin–orbit shift and the glass's ε∞, which are VASP's.", "check_against_measurements": {"summary": "This method failed its check, against internal photoemission from one group on 12 channels and photoemission from seven groups on silicon. Between channels, a change in the insulator's conduction edge over the channel's valence edge was 0.68 eV off (root mean square), where 0.5 was allowed and predicting no change gives 0.70. A change of insulator was 0.69 eV off for electrons, against 0.64, and 0.87 for holes, against 0.92. Without silica, both were about twice as far off as predicting no change. Against internal photoemission, the conduction edges of insulators other than silica lay 0.5 eV too low on silicon, on average, and 0.5 eV too high on germanium. Barriers for holes were 0.7 eV too high on average, and Al₂O₃'s and HfO₂'s on silicon 0.9 to 2.3 eV too high. Nine of the alloy channels weren't compared, SiGe among them. The channel's gap, which the barrier for electrons subtracts, is unchecked, as are the density, the permittivity and the bonds.", "properties": {}}, "caveats": ["The potential feels no long-range field, and it sets where the ions near the interface end up, and so the interface's dipole. Melting eight pairs again in r²SCAN moved their mean barriers by up to 0.7 eV, and the standard errors leave that out.", "A stack has a gap if r²SCAN gives it over 0.3 eV at its one k-point. The others are averaged in, and the mean is unsound if they are the majority.", "By our own rule, a cell is partly crystallised if its cations' strongest Bragg peak is over half a perfect crystal's. Glassy ones have 0.15 to 0.4 of it, and some lie between.", "The hybrid's gaps of these glasses can miss those of real films by about 2 eV either way. Silica's is 9.9 eV against a measured 8.9 (Afanas'ev and Stesmans, 2000)."], "against_photoemission": "This very pair wasn't compared. In the check's SiO₂ on Si, the insulator's conduction edge over the channel's valence edge is 0.11 eV below the median of 3 series of measurements (whose values span 0.2 eV), and the barrier for holes is 1.13 eV above the median of 5 series of measurements (whose values span 0.5 eV). This design may miss by another amount.", "this_stack": {"electron_barrier_ev": 2.847, "hole_barrier_ev": 4.904, "r2scan_gap_at_one_k_point_ev": 1.235}, "mean_of_all_stacks": {"electron_barrier_ev": 2.209, "hole_barrier_ev": 5.541, "percent_with_a_gap": 90.0}, "partly_crystallised": false, "strongest_bragg_peak_of_the_cations": 0.18, "mean_atom_of_the_channel_faces": {"bonds_to_insulator_anions": 2.062, "bonds_to_insulator_cations": 0.0, "bonds_along_the_face": 0.0, "share_with_under_four_bonds": 0.0}, "largest_force_left_ev_angstrom": 0.054, "quench_ps": 13.8, "structure_from_learned_potential": {"lattice_angstrom": [[10.88, 0.0, 0.0], [0.0, 10.88, 0.0], [0.0, 0.0, 32.0]], "sites_fractional": [["Si", 0.9624, 0.9519, 0.4326], ["Si", 0.2941, 0.2389, 0.4276], ["Si", 0.9629, 0.4839, 0.425], ["Si", 0.296, 0.7673, 0.4294], ["Si", 0.4854, 0.9885, 0.4233], ["Si", 0.7592, 0.2754, 0.4217], ["Si", 0.5391, 0.551, 0.4265], ["Si", 0.7553, 0.7489, 0.4179], ["Si", 0.141, 0.3798, 0.3925], ["Si", 0.3835, 0.1208, 0.3768], ["Si", 0.1249, 0.8647, 0.3906], ["Si", 0.389, 0.6345, 0.3812], ["Si", 0.6233, 0.3894, 0.3822], ["Si", 0.8761, 0.1175, 0.3883], ["Si", 0.629, 0.8821, 0.3815], ["Si", 0.8778, 0.622, 0.3772], ["Si", 0.0087, 0.2503, 0.3457], ["Si", 0.2432, 0.9943, 0.3417], ["Si", 0.0077, 0.7519, 0.3405], ["Si", 0.2527, 0.5026, 0.3432], ["Si", 0.5046, 0.2561, 0.3392], ["Si", 0.7544, 0.0062, 0.3403], ["Si", 0.5062, 0.7578, 0.3382], ["Si", 0.7487, 0.501, 0.3373], ["Si", 0.125, 0.125, 0.2975], ["Si", 0.375, 0.375, 0.2975], ["Si", 0.125, 0.625, 0.2975], ["Si", 0.375, 0.875, 0.2975], ["Si", 0.625, 0.125, 0.2975], ["Si", 0.875, 0.375, 0.2975], ["Si", 0.625, 0.625, 0.2975], ["Si", 0.875, 0.875, 0.2975], ["Si", 0.0, 0.0, 0.255], ["Si", 0.25, 0.25, 0.255], ["Si", 0.0, 0.5, 0.255], ["Si", 0.25, 0.75, 0.255], ["Si", 0.5, 0.0, 0.255], ["Si", 0.75, 0.25, 0.255], ["Si", 0.5, 0.5, 0.255], ["Si", 0.75, 0.75, 0.255], ["Si", 0.125, 0.375, 0.2125], ["Si", 0.375, 0.125, 0.2125], ["Si", 0.125, 0.875, 0.2125], ["Si", 0.375, 0.625, 0.2125], ["Si", 0.625, 0.375, 0.2125], ["Si", 0.875, 0.125, 0.2125], ["Si", 0.625, 0.875, 0.2125], ["Si", 0.875, 0.625, 0.2125], ["Si", 0.0, 0.25, 0.17], ["Si", 0.25, 0.0, 0.17], ["Si", 0.0, 0.75, 0.17], ["Si", 0.25, 0.5, 0.17], ["Si", 0.5, 0.25, 0.17], ["Si", 0.75, 0.0, 0.17], ["Si", 0.5, 0.75, 0.17], ["Si", 0.75, 0.5, 0.17], ["Si", 0.125, 0.125, 0.1275], ["Si", 0.375, 0.375, 0.1275], ["Si", 0.125, 0.625, 0.1275], ["Si", 0.375, 0.875, 0.1275], ["Si", 0.625, 0.125, 0.1275], ["Si", 0.875, 0.375, 0.1275], ["Si", 0.625, 0.625, 0.1275], ["Si", 0.875, 0.875, 0.1275], ["Si", 0.9991, 0.0005, 0.0851], ["Si", 0.2511, 0.2495, 0.0838], ["Si", 0.0053, 0.4979, 0.0855], ["Si", 0.2487, 0.752, 0.0851], ["Si", 0.5054, 0.9943, 0.0827], ["Si", 0.7439, 0.2535, 0.0834], ["Si", 0.4992, 0.5067, 0.0836], ["Si", 0.7512, 0.7462, 0.0887], ["Si", 0.1265, 0.3773, 0.0403], ["Si", 0.3806, 0.1251, 0.0412], ["Si", 0.1228, 0.8722, 0.0426], ["Si", 0.3725, 0.6346, 0.0409], ["Si", 0.6249, 0.3877, 0.0392], ["Si", 0.8734, 0.1255, 0.0429], ["Si", 0.6337, 0.8554, 0.0427], ["Si", 0.8755, 0.6261, 0.048], ["Si", 0.9821, 0.2646, 0.0008], ["Si", 0.222, 0.0257, 0.0043], ["Si", 0.9785, 0.7567, 0.0034], ["Si", 0.2699, 0.4902, 0.9992], ["Si", 0.4755, 0.2811, 0.9999], ["Si", 0.7807, 0.967, 0.0046], ["Si", 0.5069, 0.74, 0.9937], ["Si", 0.7844, 0.4931, 0.0003], ["Mg", 0.898, 0.7678, 0.8396], ["O", 0.5013, 0.3662, 0.6829], ["O", 0.6528, 0.6492, 0.4391], ["O", 0.2173, 0.2892, 0.6711], ["O", 0.234, 0.107, 0.6093], ["O", 0.822, 0.8277, 0.7903], ["O", 0.3405, 0.8626, 0.8917], ["O", 0.5722, 0.2554, 0.6131], ["Si", 0.3212, 0.7978, 0.7957], ["O", 0.1168, 0.3678, 0.8206], ["O", 0.3375, 0.7337, 0.752], ["Si", 0.6698, 0.0532, 0.7697], ["O", 0.7901, 0.0732, 0.5989], ["Si", 0.3656, 0.7415, 0.8632], ["O", 0.1014, 0.5408, 0.8891], ["O", 0.9139, 0.1229, 0.884], ["O", 0.1354, 0.0198, 0.8926], ["Mg", 0.1502, 0.1736, 0.9325], ["Si", 0.5658, 0.068, 0.8575], ["Si", 0.5372, 0.2017, 0.4798], ["Si", 0.3135, 0.5934, 0.5923], ["O", 0.5753, 0.2057, 0.8755], ["O", 0.1974, 0.9045, 0.6427], ["O", 0.3149, 0.56, 0.5421], ["Si", 0.6013, 0.2866, 0.9165], ["Si", 0.1244, 0.0275, 0.6303], ["O", 0.8521, 0.3179, 0.7344], ["O", 0.8949, 0.5969, 0.6222], ["O", 0.5423, 0.4477, 0.5651], ["O", 0.5005, 0.8611, 0.9619], ["O", 0.8164, 0.7658, 0.7112], ["Si", 0.2323, 0.1946, 0.5696], ["Si", 0.557, 0.5991, 0.5685], ["Si", 0.3827, 0.7421, 0.7039], ["O", 0.5918, 0.9666, 0.8928], ["Si", 0.5261, 0.568, 0.9136], ["O", 0.5368, 0.4202, 0.9127], ["O", 0.6635, 0.0471, 0.8197], ["O", 0.2676, 0.9382, 0.7939], ["O", 0.2999, 0.7003, 0.4756], ["O", 0.2532, 0.9693, 0.9571], ["O", 0.8547, 0.8456, 0.4425], ["O", 0.0712, 0.1064, 0.6703], ["Si", 0.4503, 0.4859, 0.7092], ["Si", 0.8358, 0.6791, 0.5859], ["O", 0.9329, 0.5241, 0.7029], ["Mg", 0.7989, 0.2317, 0.6214], ["Si", 0.1388, 0.2393, 0.795], ["Si", 0.7598, 0.2079, 0.7265], ["O", 0.4507, 0.0476, 0.7582], ["O", 0.0274, 0.7503, 0.6635], ["O", 0.0244, 0.0023, 0.4768], ["O", 0.0282, 0.2361, 0.4982], ["Mg", 0.9485, 0.9654, 0.7773], ["O", 0.5236, 0.6208, 0.9617], ["Si", 0.3531, 0.0609, 0.797], ["Si", 0.1139, 0.1169, 0.4893], ["O", 0.8684, 0.3706, 0.435], ["Si", 0.6247, 0.9092, 0.9375], ["O", 0.5101, 0.4837, 0.7568], ["O", 0.946, 0.3635, 0.8793], ["O", 0.1006, 0.4973, 0.6526], ["O", 0.7016, 0.0125, 0.9635], ["O", 0.77, 0.561, 0.955], ["O", 0.4792, 0.6295, 0.6946], ["O", 0.4123, 0.2664, 0.46], ["Si", 0.8725, 0.9598, 0.6114], ["Si", 0.1149, 0.6298, 0.93], ["O", 0.537, 0.2246, 0.9571], ["O", 0.3024, 0.4751, 0.7064], ["O", 0.3578, 0.2737, 0.5694], ["O", 0.5279, 0.0569, 0.4666], ["O", 0.0537, 0.1308, 0.8171], ["Si", 0.0202, 0.0484, 0.8587], ["O", 0.8986, 0.4064, 0.5366], ["Si", 0.1649, 0.1809, 0.7005], ["O", 0.3675, 0.3802, 0.986], ["O", 0.5519, 0.2269, 0.5293], ["O", 0.1797, 0.3058, 0.8969], ["Si", 0.8902, 0.2554, 0.9077], ["O", 0.4501, 0.7905, 0.8241], ["Si", 0.0357, 0.3413, 0.534], ["O", 0.4063, 0.6219, 0.889], ["O", 0.6306, 0.1909, 0.7522], ["O", 0.9783, 0.2348, 0.9488], ["Si", 0.5035, 0.3044, 0.5695], ["Si", 0.0928, 0.3965, 0.8718], ["Si", 0.7333, 0.8016, 0.7513], ["O", 0.0099, 0.6575, 0.9657], ["O", 0.1082, 0.2342, 0.7448], ["O", 0.9813, 0.9225, 0.8386], ["O", 0.4868, 0.1171, 0.6776], ["O", 0.4291, 0.0555, 0.8398], ["O", 0.2095, 0.108, 0.5282], ["O", 0.8178, 0.0857, 0.752], ["Si", 0.9608, 0.5367, 0.517], ["Si", 0.8263, 0.4643, 0.7296], ["O", 0.9126, 0.6525, 0.5426], ["Si", 0.5578, 0.2409, 0.6642], ["O", 0.3093, 0.4716, 0.6221], ["O", 0.2447, 0.7209, 0.832], ["O", 0.2715, 0.0808, 0.7108], ["O", 0.1402, 0.774, 0.9165], ["Si", 0.215, 0.9016, 0.9142], ["O", 0.8931, 0.8748, 0.9889], ["O", 0.6489, 0.9261, 0.7452], ["O", 0.3833, 0.8871, 0.4371], ["O", 0.4523, 0.6477, 0.6011], ["O", 0.7058, 0.2167, 0.6779], ["O", 0.2787, 0.1886, 0.7982], ["O", 0.6449, 0.6175, 0.8887], ["O", 0.5185, 0.665, 0.5241], ["O", 0.6304, 0.6975, 0.7607], ["O", 0.0161, 0.9943, 0.5981], ["O", 0.8798, 0.679, 0.8885], ["Si", 0.1654, 0.7605, 0.6455], ["O", 0.134, 0.1412, 0.9921], ["O", 0.2645, 0.7057, 0.6773], ["O", 0.8785, 0.3789, 0.9966], ["O", 0.8778, 0.94, 0.662], ["O", 0.1127, 0.2855, 0.5726], ["O", 0.1979, 0.1415, 0.4486], ["O", 0.7505, 0.2861, 0.9205], ["O", 0.6943, 0.6344, 0.5803], ["Si", 0.4097, 0.0283, 0.7086], ["O", 0.9527, 0.5681, 0.4675], ["Si", 0.2294, 0.4351, 0.6635], ["O", 0.4251, 0.8846, 0.6959], ["O", 0.6944, 0.5011, 0.708], ["Si", 0.3931, 0.6117, 0.5023], ["Si", 0.9398, 0.8386, 0.6932], ["Si", 0.7632, 0.6612, 0.9166], ["O", 0.7158, 0.793, 0.9354], ["O", 0.2246, 0.5653, 0.9574], ["O", 0.8967, 0.3622, 0.6396], ["O", 0.4545, 0.5171, 0.4678], ["O", 0.0985, 0.4732, 0.5205], ["O", 0.6692, 0.2457, 0.4613], ["Si", 0.6432, 0.5528, 0.7538], ["O", 0.7763, 0.5118, 0.7762], ["Si", 0.9514, 0.491, 0.6525], ["O", 0.2008, 0.6886, 0.6018], ["O", 0.8383, 0.8256, 0.5915], ["O", 0.0185, 0.896, 0.7299]]}, "structure_after_r2scan": {"lattice_angstrom": [[10.88, 0.0, 0.0], [0.0, 10.88, 0.0], [0.0, 0.0, 32.0]], "sites_fractional": [["Si", 0.9556, 0.9516, 0.4312], ["Si", 0.2869, 0.2388, 0.4259], ["Si", 0.9571, 0.4813, 0.4244], ["Si", 0.2894, 0.7694, 0.4273], ["Si", 0.48, 0.9878, 0.4223], ["Si", 0.7532, 0.274, 0.4209], ["Si", 0.5345, 0.5521, 0.4253], ["Si", 0.7509, 0.7475, 0.4173], ["Si", 0.1376, 0.3809, 0.3926], ["Si", 0.3797, 0.1211, 0.376], ["Si", 0.1197, 0.8653, 0.3901], ["Si", 0.3854, 0.6361, 0.3805], ["Si", 0.6196, 0.3899, 0.3819], ["Si", 0.8706, 0.1165, 0.388], ["Si", 0.6252, 0.8819, 0.3815], ["Si", 0.8747, 0.621, 0.3769], ["Si", 0.006, 0.2492, 0.3457], ["Si", 0.2413, 0.9926, 0.3411], ["Si", 0.0054, 0.7504, 0.3401], ["Si", 0.2515, 0.5017, 0.3428], ["Si", 0.5036, 0.2553, 0.3388], ["Si", 0.7519, 0.0042, 0.3399], ["Si", 0.505, 0.7572, 0.3378], ["Si", 0.7468, 0.4996, 0.337], ["Si", 0.125, 0.125, 0.2975], ["Si", 0.375, 0.375, 0.2975], ["Si", 0.125, 0.625, 0.2975], ["Si", 0.375, 0.875, 0.2975], ["Si", 0.625, 0.125, 0.2975], ["Si", 0.875, 0.375, 0.2975], ["Si", 0.625, 0.625, 0.2975], ["Si", 0.875, 0.875, 0.2975], ["Si", 0.0, 0.0, 0.255], ["Si", 0.25, 0.25, 0.255], ["Si", 0.0, 0.5, 0.255], ["Si", 0.25, 0.75, 0.255], ["Si", 0.5, 0.0, 0.255], ["Si", 0.75, 0.25, 0.255], ["Si", 0.5, 0.5, 0.255], ["Si", 0.75, 0.75, 0.255], ["Si", 0.125, 0.375, 0.2125], ["Si", 0.375, 0.125, 0.2125], ["Si", 0.125, 0.875, 0.2125], ["Si", 0.375, 0.625, 0.2125], ["Si", 0.625, 0.375, 0.2125], ["Si", 0.875, 0.125, 0.2125], ["Si", 0.625, 0.875, 0.2125], ["Si", 0.875, 0.625, 0.2125], ["Si", 0.0, 0.25, 0.17], ["Si", 0.25, 0.0, 0.17], ["Si", 0.0, 0.75, 0.17], ["Si", 0.25, 0.5, 0.17], ["Si", 0.5, 0.25, 0.17], ["Si", 0.75, 0.0, 0.17], ["Si", 0.5, 0.75, 0.17], ["Si", 0.75, 0.5, 0.17], ["Si", 0.125, 0.125, 0.1275], ["Si", 0.375, 0.375, 0.1275], ["Si", 0.125, 0.625, 0.1275], ["Si", 0.375, 0.875, 0.1275], ["Si", 0.625, 0.125, 0.1275], ["Si", 0.875, 0.375, 0.1275], ["Si", 0.625, 0.625, 0.1275], ["Si", 0.875, 0.875, 0.1275], ["Si", 0.9992, 0.9988, 0.0849], ["Si", 0.2517, 0.2472, 0.084], ["Si", 0.0057, 0.4964, 0.0855], ["Si", 0.25, 0.7503, 0.0851], ["Si", 0.5057, 0.9924, 0.0828], ["Si", 0.745, 0.2518, 0.0833], ["Si", 0.501, 0.505, 0.0833], ["Si", 0.7519, 0.7449, 0.0884], ["Si", 0.1245, 0.3721, 0.0405], ["Si", 0.3795, 0.1202, 0.0409], ["Si", 0.1217, 0.8676, 0.0423], ["Si", 0.3716, 0.6309, 0.0406], ["Si", 0.6249, 0.3834, 0.0384], ["Si", 0.871, 0.1215, 0.0423], ["Si", 0.6322, 0.8528, 0.0423], ["Si", 0.8739, 0.6214, 0.0475], ["Si", 0.9815, 0.2584, 0.0005], ["Si", 0.2197, 0.0215, 0.0042], ["Si", 0.976, 0.7527, 0.0032], ["Si", 0.268, 0.4837, 0.0002], ["Si", 0.473, 0.2763, 0.0004], ["Si", 0.7785, 0.9622, 0.0037], ["Si", 0.5074, 0.7336, 0.9935], ["Si", 0.785, 0.4873, 0.9995], ["Mg", 0.8748, 0.7625, 0.8373], ["O", 0.4791, 0.3618, 0.6803], ["O", 0.6487, 0.6484, 0.4391], ["O", 0.1931, 0.2877, 0.67], ["O", 0.2192, 0.1088, 0.6086], ["O", 0.8004, 0.8228, 0.7873], ["O", 0.3366, 0.859, 0.8901], ["O", 0.5574, 0.2544, 0.6112], ["Si", 0.3166, 0.7879, 0.7952], ["O", 0.1064, 0.3589, 0.82], ["O", 0.3293, 0.7242, 0.7512], ["Si", 0.6467, 0.0522, 0.7668], ["O", 0.7743, 0.0761, 0.5965], ["Si", 0.3622, 0.7349, 0.863], ["O", 0.0976, 0.5279, 0.8901], ["O", 0.9042, 0.113, 0.8837], ["O", 0.1249, 0.0057, 0.8903], ["Mg", 0.1466, 0.1592, 0.9322], ["Si", 0.5576, 0.0613, 0.8567], ["Si", 0.5295, 0.2024, 0.478], ["Si", 0.2941, 0.5898, 0.5897], ["O", 0.5687, 0.1973, 0.8756], ["O", 0.1846, 0.9029, 0.6391], ["O", 0.3009, 0.5576, 0.5396], ["Si", 0.5959, 0.2786, 0.9166], ["Si", 0.1102, 0.0264, 0.6285], ["O", 0.8339, 0.3164, 0.7326], ["O", 0.8738, 0.6, 0.6218], ["O", 0.5273, 0.4483, 0.5642], ["O", 0.5009, 0.8505, 0.9596], ["O", 0.7977, 0.766, 0.7075], ["Si", 0.2178, 0.194, 0.5682], ["Si", 0.5379, 0.6004, 0.5678], ["Si", 0.3638, 0.7385, 0.7022], ["O", 0.5887, 0.9575, 0.8907], ["Si", 0.5241, 0.5605, 0.9137], ["O", 0.5331, 0.4127, 0.912], ["O", 0.6493, 0.0439, 0.8168], ["O", 0.2622, 0.9282, 0.7925], ["O", 0.288, 0.6994, 0.4735], ["O", 0.2448, 0.969, 0.955], ["O", 0.8501, 0.8442, 0.4419], ["O", 0.0568, 0.0996, 0.6696], ["Si", 0.4281, 0.4828, 0.7059], ["Si", 0.8151, 0.6814, 0.585], ["O", 0.9144, 0.524, 0.7016], ["Mg", 0.7745, 0.2362, 0.6177], ["Si", 0.1261, 0.2304, 0.7947], ["Si", 0.7422, 0.2062, 0.7244], ["O", 0.44, 0.0446, 0.7568], ["O", 0.0084, 0.7559, 0.6603], ["O", 0.015, 0.0041, 0.4758], ["O", 0.0254, 0.2416, 0.4954], ["Mg", 0.9268, 0.963, 0.7762], ["O", 0.5242, 0.6128, 0.9618], ["Si", 0.3431, 0.0533, 0.7965], ["Si", 0.1058, 0.1178, 0.4873], ["O", 0.8641, 0.367, 0.4347], ["Si", 0.6249, 0.9009, 0.9355], ["O", 0.4902, 0.4821, 0.753], ["O", 0.9397, 0.353, 0.8794], ["O", 0.079, 0.4968, 0.6504], ["O", 0.701, 0.0048, 0.9615], ["O", 0.7696, 0.5547, 0.954], ["O", 0.457, 0.6251, 0.6902], ["O", 0.4041, 0.2676, 0.4587], ["Si", 0.8558, 0.9628, 0.6095], ["Si", 0.1123, 0.62, 0.9302], ["O", 0.5314, 0.2176, 0.9573], ["O", 0.2803, 0.4727, 0.7039], ["O", 0.3431, 0.2737, 0.568], ["O", 0.5222, 0.0575, 0.4656], ["O", 0.0418, 0.1209, 0.8162], ["Si", 0.008, 0.0376, 0.8578], ["O", 0.883, 0.4011, 0.5346], ["Si", 0.1482, 0.177, 0.6997], ["O", 0.3661, 0.3756, 0.9858], ["O", 0.5394, 0.228, 0.5278], ["O", 0.1724, 0.2894, 0.895], ["Si", 0.8844, 0.2451, 0.9081], ["O", 0.4459, 0.7826, 0.8231], ["Si", 0.0231, 0.3417, 0.5327], ["O", 0.4042, 0.6175, 0.8896], ["O", 0.6125, 0.1924, 0.75], ["O", 0.9739, 0.2218, 0.9486], ["Si", 0.4886, 0.3048, 0.5673], ["Si", 0.0864, 0.3851, 0.8719], ["Si", 0.7141, 0.8005, 0.7476], ["O", 0.0068, 0.6553, 0.9647], ["O", 0.0933, 0.2278, 0.7444], ["O", 0.9617, 0.9153, 0.8366], ["O", 0.4729, 0.1121, 0.6756], ["O", 0.4202, 0.0502, 0.8389], ["O", 0.1967, 0.106, 0.5275], ["O", 0.7973, 0.0833, 0.7491], ["Si", 0.9422, 0.5349, 0.5166], ["Si", 0.8067, 0.462, 0.7271], ["O", 0.8885, 0.6489, 0.5417], ["Si", 0.5403, 0.2381, 0.6621], ["O", 0.2868, 0.4679, 0.6197], ["O", 0.2419, 0.7114, 0.8317], ["O", 0.2586, 0.0808, 0.7097], ["O", 0.1434, 0.7616, 0.9152], ["Si", 0.2101, 0.8932, 0.9131], ["O", 0.8907, 0.8698, 0.9878], ["O", 0.6311, 0.9254, 0.7414], ["O", 0.3783, 0.8869, 0.4371], ["O", 0.431, 0.6449, 0.6001], ["O", 0.6881, 0.2167, 0.6759], ["O", 0.2658, 0.1787, 0.7969], ["O", 0.6414, 0.6088, 0.8878], ["O", 0.5018, 0.6679, 0.5238], ["O", 0.6094, 0.6965, 0.7549], ["O", 0.0002, 0.9952, 0.5968], ["O", 0.8759, 0.6655, 0.885], ["Si", 0.1477, 0.7604, 0.6434], ["O", 0.132, 0.1382, 0.9925], ["O", 0.24, 0.7072, 0.6779], ["O", 0.8827, 0.3767, 0.994], ["O", 0.8577, 0.9441, 0.6602], ["O", 0.0971, 0.2835, 0.5716], ["O", 0.1933, 0.1392, 0.4475], ["O", 0.745, 0.2767, 0.9209], ["O", 0.6728, 0.6392, 0.5813], ["Si", 0.3951, 0.0253, 0.7071], ["O", 0.9401, 0.5653, 0.4672], ["Si", 0.2067, 0.4326, 0.6611], ["O", 0.4066, 0.8812, 0.6947], ["O", 0.6761, 0.4973, 0.7042], ["Si", 0.3809, 0.6117, 0.5001], ["Si", 0.9205, 0.8416, 0.6907], ["Si", 0.7619, 0.6518, 0.9149], ["O", 0.7184, 0.7871, 0.9318], ["O", 0.2204, 0.5557, 0.958], ["O", 0.873, 0.3643, 0.6382], ["O", 0.449, 0.5184, 0.4669], ["O", 0.0818, 0.478, 0.5229], ["O", 0.6623, 0.248, 0.4609], ["Si", 0.6225, 0.5514, 0.7493], ["O", 0.7533, 0.5114, 0.773], ["Si", 0.93, 0.4922, 0.6509], ["O", 0.1829, 0.6853, 0.6005], ["O", 0.8221, 0.8279, 0.59], ["O", 0.9976, 0.8959, 0.7283]]}, "definitions": "The barrier for holes is the channel's valence edge less the insulator's, and that for electrons is the insulator's conduction edge less the channel's. By our own rule, the glass's valence edge passes over one filled level for every 20 anions, which in oxides usually puts it 0.2 to 0.7 eV under the highest, and with nitrogen can put it further. Its conduction edge passes over up to as many empty levels that are spread over fewer than ten atoms.", "run_times": ["r²SCAN and HSE06 on the channel's crystal in our DFT code (8 atoms): 26 s on 16 vCPUs (Intel Xeon).", "melt, quench and vibrations of the glass with PET-MAD, 6 runs (116 atoms): 1,085 to 1,237 s each on 4 vCPUs (Intel Xeon).", "r²SCAN relaxation of the glass in our DFT code, 6 runs (116 atoms): 180 to 485 s each on 16 vCPUs (AMD EPYC, Intel Xeon).", "levels of the glass in our DFT code, once with HSE06 and twice with dielectric-dependent PBE0, 6 runs (116 atoms): 208 to 313 s each on 16 vCPUs (AMD EPYC).", "melt and quench of the insulator on the channel with PET-MAD, 10 runs (232 atoms): 788 to 1,539 s each on 16 vCPUs (AMD EPYC).", "r²SCAN relaxation of the stack in our DFT code, 10 runs (232 atoms): 114 to 284 s each on 16 vCPUs (AMD EPYC, Intel Xeon)."]}